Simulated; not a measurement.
{"formula": "V6GaSn", "space_group": "Pm-3", "property": "magnetic ground state among collinear orders", "method": {"name": "r²SCAN", "program": "dft", "known_error": "On metals of V to Ni other than oxides and halides in our tests, it told rightly whether a magnet has a net moment or is an antiferromagnet in 82 of 96, made strong magnets' net moments 14% too large on average, and gave moments to 13 of 22 that have no magnetic order. Its competing phases and elements may have used any of our builds. Put on one zero, their energies agreed within 0.13 meV per atom in nine of ten, but about one magnetic run in fifty ended in another state."}, "notes": ["The moments are spins alone, and a site's is that within a sphere whose radius is about 0.4 of its atom's shortest bond.", "The values with spin–orbit coupling rest on a further run, with no atom moved and the spins started along c. All the others leave it out.", "Plain r²SCAN's moments in the antiferromagnetic metals that we tested were about right where the measured ones are large, but 1 to 2 μB too high where those are about 2 μB or less. Plain r²SCAN also gives moments, small or large, to many metals that have no magnetic order."], "caution": "Some of these results are doubtful; see the notes after them.", "structure": {"cell": {"a": 4.927}, "sites": [["V", "6f", 0.2433, 0, 0.5], ["Ga", "1a", 0, 0, 0], ["Sn", "1b", 0.5, 0.5, 0.5]], "relaxed_in": "r²SCAN", "starting_structure": "a calculated one from the Materials Project"}, "values": {"magnetic_order": "antiferromagnetic", "kind_of_order_is_decided_in_this_method": true, "net_moment_μB_per_formula_unit": 0.0, "site_moments_μB": {"V": [1.34, -1.34]}, "with_spin_orbit": {"sizes_of_spin_moments_μB": {"V": 1.34}}, "without_it_on_the_same_k_points": {"sizes_of_spin_moments_μB": {"V": 1.34}}, "list_of_orders": [{"order": "the ground state's order (spins opposed in all of the V–V pairs at 2.40 Å and all at 2.53 Å)", "energy_meV_per_magnetic_atom": -53}, {"order": "spins opposed in 1/3 of the V–V pairs at 2.40 Å and 2/3 at 2.53 Å (0.6 to 1.2 μB on V)", "energy_meV_per_magnetic_atom": -23}, {"order": "spins opposed in all of the V–V pairs at 2.40 Å and none at 2.53 Å (0.6 μB on V)", "energy_meV_per_magnetic_atom": -1.3}, {"order": "parallel spins (0.3 μB on V)", "energy_meV_per_magnetic_atom": 0}]}, "ground_state": {"method": "r²SCAN", "program": "dft", "energy_above_hull_meV_per_atom": 35}, "notes_on_the_results": {"notes": ["By their coarse meshes of k-points, the list's energies can be several meV off.", "Spins are opposed in all of the V–V pairs at 2.40 Å and in all at 2.53 Å. The spins form alternating (111) layers, 1.5 Å apart.", "This is the lowest state found from 17 collinear starts. The list's distances and energies, per V, are from rougher runs with fewer k-points, on one structure close to the final one. With the two compared states relaxed and with the full k-points, this state lies 39 meV per V below parallel spins. The list leaves out further states, from +1.0 up.", "In its magnetic order, a distortion strains the crystal by up to 0.6% and shifts atoms by up to 0.05 Å, which is averaged out in the structure that is given."]}}